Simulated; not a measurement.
{"series": "Binding of NO₃⁻, to give Fe(III) with n × nitrate, at a net charge of +3 − n", "what_changes": "the number of ligands, n", "about": "These values are gathered from the members' own records, and the series may have further members that aren't given here. A pair of members is compared in the methods that have both. The methods disagree on it if two put it in opposite orders, each by more than any stated margin, and it's otherwise too close to tell if one is within that margin. Signs are counted likewise. A percentage is null where the mean size is within the margin. Agreement between methods doesn't show that they're right.", "quantities": [{"quantity": "log₁₀ K of binding, with 12 outer waters", "methods_and_checks": ["Single points in def2-TZVPD and SMD water, with any CCSD(T) in a local approximation (DLPNO) and near its basis limit, on B3LYP-D4's structures and vibrations of the lowest forms that a learned potential proposed, at 25 °C. Any CCSD(T) has ωB97M-V's outer waters. All methods share their arrangements, which scatter by about 6 kJ/mol a solute, so small differences between members may be chance. Against 553 binding constants that were measured, or follow from measured constants, ωB97M-V's values with 12 outer waters were 2.5 powers of ten off on average (50% of their mean size), with a mean error of +1.8. The other methods' average misses were: PBE0-D3(BJ) 3.3, r²SCAN-D4 2.9, CCSD(T) 2.5 (on 131). Between like-charged cases that differ only in the ion or the ligand, the 2741 changes were off by 67% of their measured mean size, and 92% of the 1754 of a power of ten or more had the right sign. Within one oxidation state, the 2708 changes were off by 67% of their measured mean size, and 92% of the 1736 of a power of ten or more had the right sign. The check of ωB97M-V, whose marks were 2 powers of ten, 50% and 85%, was missed."], "members": [{"member": "n = 1", "note": "[Fe(H₂O)₆]³⁺ + NO₃⁻ ⇌ [Fe(NO₃)(H₂O)₅]²⁺ + H₂O.", "ωB97M-V": -0.3, "PBE0-D3(BJ)": -0.8, "r²SCAN-D4": 1.2}, {"member": "n = 2", "note": "[Fe(NO₃)(H₂O)₅]²⁺ + NO₃⁻ ⇌ [Fe(NO₃)₂(H₂O)₄]⁺ + H₂O.", "ωB97M-V": -3.5, "PBE0-D3(BJ)": -1.9, "r²SCAN-D4": -3.1}, {"member": "n = 3", "note": "[Fe(NO₃)₂(H₂O)₄]⁺ + NO₃⁻ ⇌ [Fe(NO₃)₃(H₂O)₂] + 2 H₂O.", "ωB97M-V": 1.0, "PBE0-D3(BJ)": 2.4, "r²SCAN-D4": 4.2}], "agreement": {"margin": 0.5, "all methods": {"on_each_member's_sign": {"agree": 2, "disagree": 1}, "on_each_pair's_order": {"agree": 3, "disagree": 0}}, "PBE0-D3(BJ) against ωB97M-V": {"on_each_member's_sign": {"agree": 2, "disagree": 0, "too_close_to_tell": 1}, "on_each_pair's_order": {"agree": 3, "disagree": 0}, "mean_difference": 0.833, "mean_absolute_difference_as_percent_of_the_mean_size": 72.9, "mean_absolute_difference_in_changes_between_members_as_percent_of_their_mean_size": 46.7}, "r²SCAN-D4 against ωB97M-V": {"on_each_member's_sign": {"agree": 2, "disagree": 0, "too_close_to_tell": 1}, "on_each_pair's_order": {"agree": 3, "disagree": 0}, "mean_difference": 1.7, "mean_absolute_difference_as_percent_of_the_mean_size": 106.3, "mean_absolute_difference_in_changes_between_members_as_percent_of_their_mean_size": 62.2}}}, {"quantity": "log₁₀ K of binding, with no outer waters", "methods_and_checks": ["Single points in def2-TZVPD and SMD water, with any CCSD(T) in a local approximation (DLPNO) and near its basis limit, on B3LYP-D4's structures and vibrations of the lowest forms that a learned potential proposed, at 25 °C. Each species' form was chosen by ωB97M-V, allowing for outer waters, and so needn't be its lowest without them, or in another method. Against 553 binding constants that were measured, or follow from measured constants, ωB97M-V's values with no outer waters were 9.3 powers of ten off on average (185% of their mean size), with a mean error of +9.3. The other methods' average misses were: PBE0-D3(BJ) 10.0, r²SCAN-D4 10.1, LC-ωPBE-D3(BJ) 10.4, CCSD(T) 9.1 (on 188). Between like-charged cases that differ only in the ion or the ligand, the 2741 changes were off by 121% of their measured mean size, and 93% of the 1754 of a power of ten or more had the right sign. Within one oxidation state, the 2708 changes were off by 120% of their measured mean size, and 93% of the 1736 of a power of ten or more had the right sign. The check of ωB97M-V, whose marks were 2 powers of ten, 50% and 85%, was missed."], "members": [{"member": "n = 1", "note": "[Fe(H₂O)₆]³⁺ + NO₃⁻ ⇌ [Fe(NO₃)(H₂O)₅]²⁺ + H₂O.", "ωB97M-V": 4.6, "PBE0-D3(BJ)": 4.3, "r²SCAN-D4": 7.4, "LC-ωPBE-D3(BJ)": 3.7}, {"member": "n = 2", "note": "[Fe(NO₃)(H₂O)₅]²⁺ + NO₃⁻ ⇌ [Fe(NO₃)₂(H₂O)₄]⁺ + H₂O.", "ωB97M-V": 1.8, "PBE0-D3(BJ)": 2.7, "r²SCAN-D4": 2.5, "LC-ωPBE-D3(BJ)": 1.9}, {"member": "n = 3", "note": "[Fe(NO₃)₂(H₂O)₄]⁺ + NO₃⁻ ⇌ [Fe(NO₃)₃(H₂O)₂] + 2 H₂O.", "ωB97M-V": 5.6, "PBE0-D3(BJ)": 5.0, "r²SCAN-D4": 7.5, "LC-ωPBE-D3(BJ)": 5.2}], "agreement": {"margin": 0.5, "all methods": {"on_each_member's_sign": {"agree": 3, "disagree": 0}, "on_each_pair's_order": {"agree": 2, "disagree": 0, "too_close_to_tell": 1}}, "PBE0-D3(BJ) against ωB97M-V": {"on_each_member's_sign": {"agree": 3, "disagree": 0}, "on_each_pair's_order": {"agree": 3, "disagree": 0}, "mean_difference": 0.0, "mean_absolute_difference_as_percent_of_the_mean_size": 15.0, "mean_absolute_difference_in_changes_between_members_as_percent_of_their_mean_size": 39.5}, "r²SCAN-D4 against ωB97M-V": {"on_each_member's_sign": {"agree": 3, "disagree": 0}, "on_each_pair's_order": {"agree": 2, "disagree": 0, "too_close_to_tell": 1}, "mean_difference": 1.8, "mean_absolute_difference_as_percent_of_the_mean_size": 45.0, "mean_absolute_difference_in_changes_between_members_as_percent_of_their_mean_size": 55.3}, "LC-ωPBE-D3(BJ) against ωB97M-V": {"on_each_member's_sign": {"agree": 3, "disagree": 0}, "on_each_pair's_order": {"agree": 3, "disagree": 0}, "mean_difference": -0.4, "mean_absolute_difference_as_percent_of_the_mean_size": 11.7, "mean_absolute_difference_in_changes_between_members_as_percent_of_their_mean_size": 26.3}}}, {"quantity": "the product's shortest bond from the centre to that ligand, in Å", "methods_and_checks": ["B3LYP-D4 in C-PCM water, with no outer waters. Each species' form was chosen by ωB97M-V, allowing for outer waters, and so needn't be its lowest without them, or in another method."], "members": [{"member": "n = 1", "note": "In [Fe(NO₃)(H₂O)₅]²⁺.", "B3LYP-D4": 2.184}, {"member": "n = 2", "note": "In [Fe(NO₃)₂(H₂O)₄]⁺.", "B3LYP-D4": 2.002}, {"member": "n = 3", "note": "In [Fe(NO₃)₃(H₂O)₂].", "B3LYP-D4": 2.003}]}]}